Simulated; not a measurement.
{"formula": "Li4Mn3Sn(PO4)4", "space_group": "Pm", "property": "relaxed structure and formation energy", "method": {"name": "r²SCAN+U (U = 1.7 eV on Mn)", "program": "dft", "known_error": "On oxides and halides with a U in our tests, it missed measured formation enthalpies by 0.03 eV per atom and volumes by 1% on average. Its competing phases and elements may have used any of our builds. Put on one zero, their energies agreed within 0.13 meV per atom in nine of ten, but about one magnetic run in fifty ended in another state."}, "notes": ["A learned potential took the relaxation's first steps, and DFT finished it. No distortion of lower symmetry was looked for, except any that an order of spins or orbitals brings, so the crystal may be unstable against one.", "The values with spin–orbit coupling rest on a further run, with no atom moved and the spins started along c. All the others leave it out.", "The hull is built from a list of measured and predicted phases of these elements, in the same method. Most of those were relaxed by a learned potential and then loosely by DFT, which in a few left the potential's cell as it was.", "The energies of the metals with a U, and of O₂, F₂ and Cl₂, each have a shift that is fitted to measured formation enthalpies.", "A label such as Li1 counts that element's sites, in the structure's order.", "In our tests on oxides of divalent Mn or Ni, the gap in r²SCAN with a U was mostly too narrow, by up to 1.8 eV.", "r²SCAN+U can choose the wrong magnetic order, or give one to a crystal that really has none."], "caution": "Some of these results are doubtful; see the notes after them.", "structure": {"cell": {"a": 4.772, "b": 6.111, "c": 10.961, "beta": 92.81}, "sites": [["Li", "2c", 0, 0.2575, 0], ["Li", "2c", 0.5502, 0.2399, 0.4756], ["Mn", "1a", 0.4941, 0, 0.7914], ["Mn", "1a", 0.9956, 0, 0.2649], ["Mn", "1b", 0.4825, 0.5, 0.2035], ["Sn", "1b", 0.0236, 0.5, 0.6996], ["P", "1a", 0.1401, 0, 0.5646], ["P", "1a", 0.4105, 0, 0.0845], ["P", "1b", 0.5748, 0.5, 0.9183], ["P", "1b", 0.9404, 0.5, 0.3822], ["O", "1a", 0.2577, 0, 0.4359], ["O", "1a", 0.2697, 0, 0.9541], ["O", "1a", 0.7295, 0, 0.0884], ["O", "1a", 0.8225, 0, 0.5635], ["O", "1b", 0.2589, 0.5, 0.3831], ["O", "1b", 0.2579, 0.5, 0.9277], ["O", "1b", 0.7304, 0.5, 0.0456], ["O", "1b", 0.8208, 0.5, 0.5116], ["O", "2c", 0.2769, 0.1987, 0.6358], ["O", "2c", 0.2859, 0.1999, 0.1515], ["O", "2c", 0.6806, 0.2945, 0.8502], ["O", "2c", 0.8037, 0.2978, 0.3175]], "relaxed_in": "r²SCAN+U (U = 1.7 eV on Mn)", "before_relaxation": {"source": "a calculated one from the Materials Project", "space_group": "Pm", "cell": {"a": 4.841, "b": 6.294, "c": 10.85, "beta": 90.27}, "sites": [["Li", "2c", 0, 0.2549, 0], ["Li", "2c", 0.4945, 0.2557, 0.4785], ["Mn", "1a", 0.5258, 0, 0.7761], ["Mn", "1a", 0.9699, 0, 0.2663], ["Mn", "1b", 0.4619, 0.5, 0.205], ["Sn", "1b", 0.0186, 0.5, 0.7065], ["P", "1a", 0.1143, 0, 0.5753], ["P", "1a", 0.4069, 0, 0.0832], ["P", "1b", 0.5762, 0.5, 0.9154], ["P", "1b", 0.9025, 0.5, 0.3859], ["O", "1a", 0.2085, 0, 0.4381], ["O", "1a", 0.2848, 0, 0.9499], ["O", "1a", 0.7249, 0, 0.0884], ["O", "1a", 0.8006, 0, 0.5942], ["O", "1b", 0.2208, 0.5, 0.3863], ["O", "1b", 0.2601, 0.5, 0.9257], ["O", "1b", 0.721, 0.5, 0.0441], ["O", "1b", 0.7722, 0.5, 0.5175], ["O", "2c", 0.2632, 0.1941, 0.6386], ["O", "2c", 0.2766, 0.1967, 0.1518], ["O", "2c", 0.6898, 0.2997, 0.8447], ["O", "2c", 0.7751, 0.3009, 0.3195]]}}, "values": {"formation_energy_eV_per_atom": -2.433, "energy_above_hull_meV_per_atom": 43, "band_gap_eV": 3.44, "gap_is_direct": false, "least_direct_gap_eV": 3.84, "density_g_per_cm3": 3.59, "volume_Å3_per_atom": 11.4, "magnetic_order": "ferrimagnetic", "kind_of_order_is_decided_in_this_method": false, "net_moment_μB_per_formula_unit": 5.0, "formation_energy_with_spin_orbit_eV_per_atom": -2.432, "band_gap_with_spin_orbit_eV": 3.4, "dimensions_of_bonding": 3, "is_polar": true, "nearest_neighbours_Å": {"P–O": 1.52, "Li–O": 2.04, "Mn–O": 2.1, "Sn–O": 2.23}, "neighbours": {"Li1": "6 O at 2.04 to 2.28 Å [LiO₆ octahedron, uneven bonds, angles 72 to 108°]", "Li2": "6 O at 2.06 to 2.31 Å [LiO₆ octahedron, uneven bonds, angles 70 to 110°]", "Mn1": "5 O (2 at 2.10, 1 at 2.12 and 2 at 2.30 Å)", "Mn2 and Mn3": "6 O at 2.13 to 2.29 Å [MnO₆ octahedron, angles 65 to 119°]", "Sn": "6 O (1 at 2.23, 2 at 2.33 and 3 at 2.69 Å)", "P1, P2, P3 and P4": "4 O at 1.52 to 1.57 Å", "O1, O2, O3 and O7": "1 P at 1.52 to 1.55 Å, 2 Li at 2.04 to 2.28 Å and 1 Mn at 2.12 to 2.26 Å", "O4": "1 P at 1.52 Å and 2 Li at 2.15 Å", "O5": "1 P at 1.52 Å, 1 Mn at 2.28 Å and 2 Li at 2.31 Å", "O6": "1 P at 1.52 Å, 2 Li at 2.11 Å and 1 Sn at 2.69 Å", "O8": "1 P at 1.56 Å, 2 Li at 2.07 Å and 1 Sn at 2.23 Å", "O9": "1 P at 1.57 Å, 1 Li at 2.25 Å, 1 Mn at 2.30 Å and 1 Sn at 2.33 Å", "O10 and O12": "1 P at 1.55 to 1.56 Å, 2 Mn at 2.13 to 2.29 Å and 1 Li at 2.13 to 2.19 Å", "O11": "1 P at 1.56 Å, 1 Mn at 2.10 Å, 1 Li at 2.20 Å and 1 Sn at 2.69 Å"}, "shortest_distances_of_other_pairs_Å": {"Li–Li": 2.93, "Li–Mn": 3.3, "Li–Sn": 3.62, "Mn–Sn": 3.89, "Mn–Mn": 3.92}, "lowest_mixture_of_other_formulas": [{"formula": "LiMnPO4", "space_group": "Pnma", "share_of_atoms": 0.75, "formation_energy_eV_per_atom": -2.533, "structure_is_from": "the Materials Project"}, {"formula": "Sn3(PO4)2", "space_group": "P2_1/c", "share_of_atoms": 0.155, "formation_energy_eV_per_atom": -2.084, "structure_is_from": "the Materials Project"}, {"formula": "Li3PO4", "space_group": "Pmn2_1", "share_of_atoms": 0.095, "formation_energy_eV_per_atom": -2.662, "structure_is_from": "the Materials Project"}], "energy_above_that_mixture_meV_per_atom": 43}, "notes_on_the_results": {"notes": ["Through its 6 O, Li1 shares edges with 2 Li, 1 Mn, 1 Sn and 2 P, and corners with 4 Mn and 2 P. Through its 6 O, Li2 shares edges with 2 Li, 1 Mn and 2 P, and corners with 3 Mn, 2 Sn and 2 P. Through its 5 O, Mn1 shares an edge with 1 P, and corners with 6 Li, 4 Sn and 3 P. Through their 6 O, Mn2 and Mn3 each share edges with 2 Li and 1 P, and corners with 4 Li, 4 Mn (Mn–O–Mn 126 to 127°) and 4 P. Through its 6 O, Sn shares edges with 2 Li and 1 P, and corners with 4 Li, 4 Mn and 4 P. Through its 4 O, each P shares edges with 2 Li, 0 to 1 Mn and 0 to 1 Sn, and corners with 2 Li, 1 to 4 Mn and 0 to 2 Sn.", "The formation energy is relative to bcc Li, Mn's fitted energy, grey Sn, black P (measured enthalpies usually start from red P or else from white P, which lies higher) and O₂'s fitted energy.", "No other structure of this formula was found to lie lower.", "The magnetic order is undecided, since the lowest states are too close to rank with confidence.", "Occupations of the d shells' natural orbitals, out of 1 for each spin, with U = 1.7 eV on Mn: Mn1, majority 1.00 × 3, 0.99 × 2 and minority 0.08, 0.07, 0.03, 0.02 × 2; Mn2, majority 1.00 × 3, 0.99 × 2 and minority 0.08, 0.07, 0.03, 0.02 × 2; Mn3, majority 1.00 × 3, 0.99 × 2 and minority 0.08, 0.07, 0.03, 0.02 × 2.", "The band gap is indirect, from the zone-boundary point k = (0.5, 0.5, −0.5) to the zone-boundary point k = (0.5, 0, 0). Both edges of the gap belong to the majority spin. The least direct gap within one spin lies at a point near k = (0.5, 0.38, −0.5). Here k is in the reciprocal axes of the conventional cell."]}, "run_times": {"relaxation_and_ground_state": ["The learned potential PET-OMat, first guess at the structure, which DFT may not use (28 atoms): 12 s on 4 vCPUs (AMD EPYC).", "r²SCAN+U single point, 35 runs (spin-polarised): from 5 s (28 atoms, 30 k-points, light settings) to 2.0 min (56 atoms, 60 k-points) on 16 vCPUs, summing to 11 min.", "r²SCAN+U relaxation (28 atoms, 30 k-points, spin-polarised, 11 steps): 31 s on 16 vCPUs (Intel Xeon).", "r²SCAN+U single point with band energies, 4 runs (28 atoms, spin-polarised): from 8 s (24 k-points, bands at 17 k-points) to 1.7 min (120 k-points, bands at 89 k-points) on 16 vCPUs, summing to 3.8 min.", "r²SCAN+U+SOC single point with band energies (28 atoms, 24 k-points, bands at 17 k-points): 57 s on 16 vCPUs (Intel Xeon).", "Together these used 4.5 vCPU-hours."]}}